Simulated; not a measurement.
{"material": "A monolayer of Ga₂Se₃, of α-In₂Se₃'s type, at −1% biaxial strain", "series": ["A monolayer of Ga₂Se₃: the biaxial strain changes"], "method": "Plane-wave PAW DFT in VASP, with static nuclei and a dipole correction, for a free-standing layer. It's relaxed in r²SCAN+rVV10 at 600 eV and 9×9 k-points, and everything is relaxed again in each of r²SCAN, PBEsol and LDA. The strain is from each method's own relaxed lattice (positive is tensile), and is held. No larger cell was tried, so an antipolar or other form could lie lower. HSE06 gives single points on the r²SCAN+rVV10 structures, at 350 eV and 9×9 k-points. Levels are generalised Kohn–Sham ones, on the mesh and the lines of symmetry, or for HSE06 on its mesh and at the main method's edges and valleys. Spin–orbit coupling is left out unless it's named, and starts with spin were tried in r²SCAN+rVV10. The layer's type of structure is assumed, and it may never have been made in that form. The polar form is tested by shaking it and relaxing it again without symmetry, in one cell. A reversal is the same in every cell, on the polar form's lattice. Its path is a climbing-image elastic band without symmetry, by way of the lowest of several forms that lie midway between the polarities. Any other of those that lies under that band's top gets a band too, and the lowest top, to within 1%, is the barrier. It's tested for a lower way beside it, by its curvatures or, if it's a midway form, by a shake. HSE06's barrier is only the highest of its energies at the summits and wells of r²SCAN+rVV10's path, and not its own saddle's. Real layers switch by nuclei and moving walls, so the barrier gives no coercive field or Curie temperature. The FFT grids are set by hand, so that compared runs share them, and VASP warns wherever one is under its accurate size.", "definitions": "The cell is hexagonal, with 5 atoms. In the polar form the planes are stacked as AbBcA from the bottom, so that the lower metal is fourfold and the upper one sixfold, and reversal swaps those. The polar shift is the middle anion's height over the metals' mean. A metal counts as sixfold if its second distance to that anion is under 1.38 times its first, unless both metals' are over 1.3 times and they have slid over 0.3 of the lattice constant from the stacking AbCaB. The potential's step is the electrostatic potential in the vacuum above less that below, and so is positive where the dipole points up. An electron's vacuum level is that much higher below than above. The polarisation is the dipole per area, which is ε₀ times the step. The barrier is the top of the path over the polar form, with that form's lattice held.", "known_errors": ["Against measurements, r²SCAN+rVV10's mean absolute error, as a share of their mean, is 0.4% for lattice constants (16 values; 8% in changes between like cases, with 15 of 16 the right way; mark met); 21% for polar displacements in the types of NbOI₂ and CuInP₂S₆ (8 values, mostly too low; 33% in changes between like cases, with 5 of 5 the right way; mark missed); 5% for the metals' pairing in NbOI₂'s type (3 values, mostly too high; 16% in changes between like cases, with 3 of 3 the right way; mark met); and it's right on whether one cell is polar, antipolar or centred for 17 of 17 compounds (mark met). The marks are our own, and were set beforehand. Nearly all those measurements are of bulk crystals, and some at room temperature. They don't include the lattices of SnS, SnSe, GeS or GeSe, on which the methods differ far more.", "Polarisations and barriers weren't checked against measurements. In an early sample of these monolayers, r²SCAN+rVV10's barriers differ from the RPA's by 4.6% (4 cases, mostly above, and 8% at worst). A barrier depends steeply on the lattice. Repeats with other shakes and four times the search found no lower form, and moved the relaxed barriers by up to 0.2 meV a cell in SnS, GeSe and In₂Se₃, and 2.5 meV (0.9%) in CuInP₂S₆.", "In an early sample, Quantum ESPRESSO differs from VASP by 0.1% (2 cases, mostly below, and 0.8% at worst) in the polarisation, and 3.0% (2 cases, and 47% at worst) in the barrier. Each such percentage is the sum of the differences' sizes over the sum of the values'. A later case can differ by more than the sample's worst.", "Band edges and gaps weren't checked against measurements. These methods' gaps, HSE06's included, are usually under a free layer's quasiparticle gap."], "doubts": ["Some of these results are doubtful; see the notes after them."], "verdict": {"r²SCAN+rVV10": "The polar form is a local minimum.", "r²SCAN": "The polar form is a local minimum.", "PBEsol": "The polar form is a local minimum.", "LDA": "The polar form is a local minimum.", "methods_agree_on_whether_it_has_a_stable_polar_form": "yes"}, "form_relaxed_from_a_polar_start": {"r²SCAN+rVV10": {"lattice_A": [3.738], "thickness_A": 6.32, "polar_shift_A": 0.357}, "r²SCAN": {"lattice_A": [3.755], "thickness_A": 6.32, "polar_shift_A": 0.358}, "PBEsol": {"lattice_A": [3.733], "thickness_A": 6.34, "polar_shift_A": 0.373}, "LDA": {"lattice_A": [3.698], "thickness_A": 6.29, "polar_shift_A": 0.371}, "r²SCAN+rVV10_bonds_A": ["Ga: 1 Se at 2.32, 3 Se at 2.45", "Ga: 3 Se at 2.49, 3 Se at 2.69"], "tension_along_x_and_y_N_per_m": {"r²SCAN+rVV10": [-1.47, -1.47], "r²SCAN": [-1.43, -1.43], "PBEsol": [-1.32, -1.32], "LDA": [-1.4, -1.4]}, "polarisation_pC_per_m": {"r²SCAN+rVV10": -11.62, "r²SCAN": -11.46, "PBEsol": -10.62, "LDA": -10.88, "HSE06": -12.02}, "potential's_step_V": {"r²SCAN+rVV10": -1.313, "r²SCAN": -1.295, "PBEsol": -1.199, "LDA": -1.229, "HSE06": -1.358}, "gap_eV": {"r²SCAN+rVV10": 1.434, "r²SCAN": 1.465, "PBEsol": 1.066, "PBEsol with spin–orbit coupling": 1.05, "LDA": 1.003, "HSE06": 1.889}, "valence_and_conduction_edges_against_the_vacuum_above_eV": {"r²SCAN+rVV10": [-6.284, -4.85], "r²SCAN": [-6.292, -4.827], "PBEsol": [-5.93, -4.864], "PBEsol with spin–orbit coupling": [-5.916, -4.866], "LDA": [-6.076, -5.072], "HSE06": [-6.541, -4.652]}, "their_places": {"r²SCAN+rVV10": ["0.28 of the way from Γ to M", "M"], "PBEsol with spin–orbit coupling": ["0.28 of the way from Γ to M", "0.96 of the way from Γ to M"], "HSE06": ["0.28 of the way from Γ to M", "M"]}}, "other_forms'_energies_on_that_lattice_meV_per_cell": {"with sixfold metals and the middle anion centred (AbCaB)": {"r²SCAN+rVV10": 418.95, "r²SCAN": 472.99, "PBEsol": 311.58, "LDA": 291.38, "HSE06": 468.04}, "with both metals fourfold": {"r²SCAN+rVV10": 53.34, "r²SCAN": 35.65, "PBEsol": 92.21, "LDA": 103.12}, "polar, but stacked as AbBaC": {"r²SCAN+rVV10": 10.36, "r²SCAN": 9.44, "PBEsol": 13.83, "LDA": 15.77}, "with sixfold metals and the middle anion off-centre": {"PBEsol": 104.34, "LDA": 99.81}}, "reversal_with_the_lattice_held": {"barrier_meV_per_cell": {"r²SCAN+rVV10": 55.52, "r²SCAN": 42.36, "PBEsol": 92.69, "LDA": 99.81, "HSE06": 40.82}, "methods_agree_that_the_top_is_above_the_polar_form": "yes", "route": {"r²SCAN+rVV10": "By the form with both metals fourfold, with a top on each side of that.", "r²SCAN": "By the form with both metals fourfold, with a top on each side of that.", "PBEsol": "By the form with both metals fourfold, which is its top to within 0.5 meV.", "LDA": "By the form with sixfold metals and the middle anion off-centre, which is its top to within 0.5 meV."}, "r²SCAN+rVV10_path": {"note": "The second half is the first one's image.", "distance_over_all_atoms_A": [0.0, 0.32, 0.66, 0.99, 1.25, 1.63, 1.95, 2.23], "energy_meV_per_cell": [0.0, 6.1, 21.7, 40.7, 50.8, 55.5, 54.6, 53.3], "polar_shift_A": [0.36, 0.35, 0.31, 0.26, 0.21, 0.12, 0.05, 0.0], "potential's_step_V": [-1.31, -1.28, -1.13, -0.91, -0.73, -0.43, -0.21, 0.0], "bonds_at_the_top_A": ["Ga: 1 Se at 2.31, 1 Se at 2.43, 1 Se at 2.44, 1 Se at 2.47", "Ga: 1 Se at 2.36, 1 Se at 2.43, 2 Se at 2.48, 1 Se at 3.24, 1 Se at 3.30"], "largest_force_left_at_the_top_eV_per_A": 0.011}}, "r²SCAN+rVV10_structure_relaxed_from_a_polar_start": {"cell_A": [[3.2375, -1.8692, 0.0], [3.2375, 1.8692, 0.0], [0.0, 0.0, 21.0]], "fractional_positions": {"Se": "0.0000 0.0000 0.3494; 0.3333 0.3333 0.5147; 0.0000 0.0000 0.6506", "Ga": "0.3333 0.3333 0.4041; 0.6667 0.6667 0.5912"}}, "notes_on_the_results": {"doubts": ["In PBEsol and LDA the gap closes with no polar shift or at the top, so those energies depend more on the k-mesh."]}, "run_times": ["r²SCAN+rVV10 relaxation in VASP, 5 runs (5 atoms): 199 to 680 s each on 8 vCPUs (AMD EPYC, Intel Xeon).", "r²SCAN+rVV10 single point and bands in VASP (5 atoms): 104 s on 16 vCPUs (AMD EPYC).", "r²SCAN+rVV10 relaxation in VASP, 7 runs (5 atoms): 274 to 1,860 s each on 16 vCPUs (AMD EPYC).", "r²SCAN+rVV10 elastic band in VASP, 3 runs (5 atoms): 1,895 to 2,091 s each on 32 vCPUs (AMD EPYC, Intel Xeon).", "r²SCAN relaxation in VASP, 4 runs (5 atoms): 113 to 256 s each on 8 vCPUs (AMD EPYC, Intel Xeon).", "r²SCAN single point and bands in VASP (5 atoms): 134 s on 16 vCPUs (Intel Xeon).", "r²SCAN relaxation in VASP, 6 runs (5 atoms): 308 to 1,360 s each on 16 vCPUs (AMD EPYC, Intel Xeon).", "r²SCAN elastic band in VASP (5 atoms): 2,574 s on 32 vCPUs (AMD EPYC).", "PBEsol relaxation in VASP, 9 runs (5 atoms): 61 to 941 s each on 8 vCPUs (AMD EPYC, Intel Xeon).", "PBEsol single point and bands in VASP (5 atoms): 52 s on 8 vCPUs (AMD EPYC).", "PBEsol single point and bands with spin–orbit coupling in VASP (5 atoms): 222 s on 16 vCPUs (AMD EPYC).", "PBEsol elastic band in VASP (5 atoms): 424 s on 32 vCPUs (AMD EPYC).", "LDA relaxation in VASP, 9 runs (5 atoms): 37 to 672 s each on 8 vCPUs (AMD EPYC, Intel Xeon).", "LDA single point and bands in VASP (5 atoms): 57 s on 8 vCPUs (AMD EPYC).", "LDA elastic band in VASP (5 atoms): 381 s on 32 vCPUs (AMD EPYC).", "HSE06 single point in VASP, 4 runs (5 atoms): 461 to 1,797 s each on 32 vCPUs (AMD EPYC).", "r²SCAN+rVV10 single points with spin in VASP (5 atoms): 493 s on 16 vCPUs (AMD EPYC).", "r²SCAN+rVV10 single points with spin in VASP (5 atoms): 669 s on 8 vCPUs (Intel Xeon)."]}